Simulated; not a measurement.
{"formula": "Ca2Ru2O7", "space_group": "Fd-3m", "property": "electric field gradients and quadrupole couplings", "method": {"name": "r²SCAN", "program": "dft", "known_error": "In our tests on 74 crystals, none a known magnet or with a U, 83 quadrupole couplings lay typically 10% from the measured ones, but small ones can be far off, and in four salts with nearly degenerate d orbitals Fe's Mössbauer splittings were mostly 1.6 to 3 times too large."}, "notes": ["The gradients are for atoms at rest. Vzz is the tensor's principal value of largest size. A coupling is the size of eQVzz/h, for the isotope's tabulated quadrupole moment Q (Stone, IAEA, INDC(NDS)-0833, 2021). A site's number counts its element's sites in the structure's order.", "The remaining notes are on the crystal's structure and ground state.", "A real form can lie above another if it is made at high pressure or temperature. DFT can also misrank two forms, as r²SCAN puts rutile above anatase, and hcp Co above bcc.", "r²SCAN can choose the wrong magnetic order, or give one to a crystal that really has none."], "caution": "Some of these results are doubtful; see the notes after them.", "values": {"sites": {"Ca": {"Vzz_1e21_V_per_m2": -9.32, "asymmetry": 0.03, "isotope": "43Ca", "quadrupole_coupling_size_MHz": 9.19, "highest_NQR_line_MHz": 1.97}, "Ru": {"Vzz_1e21_V_per_m2": 1.37, "asymmetry": 0.53, "isotope": "101Ru", "quadrupole_coupling_size_MHz": 15.2, "highest_NQR_line_MHz": 4.34}, "O1": {"Vzz_1e21_V_per_m2": 0.65, "asymmetry": 0.87, "Vzz_axis": "along ⟨100⟩", "isotope": "17O", "quadrupole_coupling_size_MHz": 0.399, "highest_NQR_line_MHz": 0.108}, "O2": {"Vzz_1e21_V_per_m2": 8.76, "asymmetry": 0.5, "Vzz_axis": "along ⟨110⟩", "isotope": "17O", "quadrupole_coupling_size_MHz": 5.42, "highest_NQR_line_MHz": 1.56}}}, "structure": {"origin_choice": 2, "cell": {"a": 10.196}, "sites": [["Ca", "16c", 0, 0, 0], ["Ru", "16d", 0.5, 0.5, 0.5], ["O", "8a", 0.125, 0.125, 0.125], ["O", "48f", 0.4311, 0.125, 0.125]], "relaxed_in": "r²SCAN", "starting_structure": "a calculated one from the Materials Project"}, "ground_state": {"method": "r²SCAN", "program": "dft", "energy_above_hull_meV_per_atom": 9, "magnetic_order": "antiferromagnetic"}, "notes_on_the_results": {"notes": ["By Löwdin's projections, O1's p orbital along the axis of Vzz holds 1.68 electrons, and the two across it 1.69 each on average; O2's p orbital along the axis of Vzz holds 1.50 electrons, and the two across it 1.70 each on average. These counts move charge from anions to cations, so they compare only between sites with like neighbours, and to about 0.03 electron. They can explain a change of tens of percent in a gradient, but no smaller one.", "The structure's symmetry would allow no gradient at O1, but the magnetic order, or a distortion too slight to be shown, breaks that symmetry.", "The gradients are those of the magnetic state, whose order, uneven filling of the orbitals or slight distortion can give a site a gradient or an asymmetry that the structure's symmetry forbids. Where it makes a site's atoms differ, the largest is given. Vzz runs from +7.12 to +8.76 at O2. An NQR line leaves out the hyperfine field of that order, which would split it.", "Where the asymmetry is near 1, Vzz's sign and axis say little.", "The remaining notes are on the crystal's structure and ground state.", "The crystal lies 9 meV per atom above another structure of this formula, one built by analogy with a form of Ca₂Os₂O₇, in space group Ima2.", "In its magnetic order, a distortion shifts atoms by up to 0.05 Å, which is averaged out in the structure that is given.", "Without a U, the gap in r²SCAN of a compound with moments on an open d shell can be several times too narrow.", "The ground state leaves out spin–orbit coupling, which is strong on Ru, and can change or remove the moments, and with them the order and any gap."]}, "run_times": {"this_property": ["r²SCAN single point with electric field gradients (44 atoms, 72 k-points, spin-polarised): 59 s on 16 vCPUs (AMD EPYC).", "r²SCAN single point (44 atoms, 72 k-points, spin-polarised): 86 s on 16 vCPUs (AMD EPYC).", "Together these used 39 vCPU-minutes."]}}